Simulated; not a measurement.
{"formula": "Tl3MnIn3Cl8", "space_group": "R-3m", "property": "Bader charges", "method": {"name": "r²SCAN+U+rVV10 (U = 1.7 eV on Mn), with Bader's analysis of the density", "program": "our DFT code", "known_error": "In our tests on over 100 crystals, our DFT code's and VASP's mean charges of an element differed by 0.01 e in the median, and by about 0.3 e at most, in perchlorates, where our DFT code's match a calculation with all the electrons."}, "notes": ["A Bader charge is not an oxidation state: in a salt it's usually smaller, and in an alloy it also counts how the atoms share the space.", "Our own script averages the atoms' charges, and gives any maximum of the density on a bond between two like atoms of a non-metal or metalloid to those atoms.", "The values leave out spin–orbit coupling.", "The remaining notes are on the crystal's structure and ground state.", "In our tests on five chlorides and bromides, the gap in r²SCAN with a U was up to 1.5 eV too narrow.", "With spin–orbit coupling a gap in r²SCAN+U+rVV10 is usually too narrow, so it needn't be nearer the real one than the gap without.", "r²SCAN+U+rVV10 can choose the wrong magnetic order, or give one to a crystal that really has none."], "caution": "The crystal's structure or ground state is in some doubt; see the notes after the results.", "structure": {"cell": {"a": 8.847, "c": 21.699}, "sites": [["Tl", "9d", 0.5, 0, 0.5], ["Mn", "3a", 0, 0, 0], ["In", "9e", 0.5, 0, 0], ["Cl", "6c", 0, 0, 0.251], ["Cl", "18h", 0.1376, 0.8624, 0.0681]], "relaxed_in": "r²SCAN+U+rVV10 (U = 1.7 eV on Mn)", "starting_structure": "a calculated one from the Alexandria database"}, "values": {"mean_charges_e": {"Tl": 0.73, "Mn": 1.46, "In": 0.79, "Cl": -0.75}, "mean_basin_volumes_Å3": {"Tl": 32.1, "Mn": 11.6, "In": 31.1, "Cl": 31.3}}, "ground_state": {"method": "r²SCAN+U+rVV10", "program": "our DFT code", "energy_above_hull_meV_per_atom": 88, "magnetic_order": "ferromagnetic", "kind_of_order_is_decided_in_this_method": false}, "notes_on_the_results": {"notes": ["The basins leave out 8% of the cell, where the density is under 0.001 electrons per bohr³.", "The remaining notes are on the crystal's structure and ground state.", "The magnetic order is undecided, since the lowest states are too close to rank with confidence. The spins lie 8.8 Å or more apart and hardly couple, so they would be paramagnetic at all but the lowest temperatures.", "The gap depends on the order: in r²SCAN+U+rVV10 and on the same k-points, another state, with opposed spins and no net moment, has a gap that is 0.06 eV wider."]}, "run_times": {"this_property": ["Our DFT code, r²SCAN+U+rVV10 single point with Bader charges (15 atoms, 108 k-points, spin-polarised): 43 s on 16 vCPUs (Intel Xeon)."]}}